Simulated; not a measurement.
{"formula": "Pb3O4", "space_group": "P4_2/mbc", "property": "core-level binding energy in X-ray photoemission", "of": {"line": "Pb 4f7/2"}, "method": {"name": "HSE06 without the valence electrons' spin–orbit coupling, with a core electron taken out of one atom in a supercell of 56 atoms, and the valence electrons relaxed (ΔSCF)", "program": "dft", "known_error": "In our tests without moments, this calculation in HSE06 put 15 measured lines of elements past Ti too low by 0.4 to 2.8 eV, so only differences between one element's crystals should be set against measurements."}, "notes": ["The hole leaves the supercell charged. The DFT code adds 0.39 eV for its periodic images, with the electrons' permittivity of 5.2 to 5.3 that it gives in r²SCAN.", "Counted from the valence band's top, an energy tells as much of that top as of the atom's charge, and a spectrum that is counted from the Fermi level would lie higher.", "The sites of Pb are numbered as the structure lists them, and a value without a site is the mean over its atoms.", "The energies are the calculation's own, with no measured line to set their scale. In the supercell, the DFT code's search for a lower state of the electrons was off. Satellites, vibrations and surfaces are left out.", "The remaining notes are on the crystal's structure and ground state.", "The gap in r²SCAN is typically 20 to 30% too narrow, by our tests."], "values": {"binding_energy_from_the_valence_band_top_eV": 134.79, "binding_energy_from_the_valence_band_top_by_site_eV": {"Pb1": 134.72, "Pb2": 134.82}, "counted_from": "the valence band's top"}, "structure": {"cell": {"a": 8.902, "c": 6.631}, "sites": [["Pb", "4d", 0, 0.5, 0.25], ["Pb", "8h", 0.1453, 0.1641, 0], ["O", "8g", 0.3289, 0.8289, 0.25], ["O", "8h", 0.0945, 0.6342, 0]], "relaxed_in": "r²SCAN", "starting_structure": "a measured one from the Crystallography Open Database"}, "ground_state": {"method": "r²SCAN", "program": "dft", "energy_above_hull_meV_per_atom": 0, "magnetic_order": "none"}, "notes_on_the_results": {"notes": ["The same calculation in plain r²SCAN gives a mean of 136.30 eV. Part of that difference is the core's own, and alike in all of the element's crystals."]}, "run_times": {"this_property": ["HSE06 single point (28 atoms, 16 k-points): 25 s on 16 vCPUs (AMD EPYC).", "r²SCAN DFPT permittivity and Born charges with their ground state (28 atoms, 54 k-points, 54-point k-mesh for the density and further k-points of its own for the field's response): 32 s on 16 vCPUs (AMD EPYC).", "pydefect, image-charge correction: 2 s on 4 vCPUs (Intel Xeon).", "HSE06 ΔSCF core-level binding energy from a ground state and a spin-polarised core-hole run, 2 runs (56 atoms, 2×2×2 k-mesh): 18 to 30 min each on 32 vCPUs.", "r²SCAN single point (28 atoms, 16 k-points): 8 s on 4 vCPUs (AMD EPYC).", "r²SCAN ΔSCF core-level binding energy from a ground state and a spin-polarised core-hole run, 2 runs (56 atoms, 2×2×2 k-mesh): 35 to 43 s each on 16 vCPUs (AMD EPYC).", "Together these used 26 vCPU-hours."]}}